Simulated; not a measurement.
{"step": "Si3H8* → SiH3SiH2* + SiH3*", "covered_by": "O*, 12 in the cell, or 12.3 a nm²", "face": "CsCl-type RuSi(110)", "about": "Part of a network of reactions for the thermal atomic layer deposition of RuSi on itself. The slab was cut from the crystal at rev-vdW-DF2's lattice (a = 2.931 Å), and is 6.3 Å thick, with its lowest 50% of atoms held and Ru and Si outermost. In rev-vdW-DF2 it had the lowest surface energy of 8 endings of 5 low-index faces that aren't polar, each in its smallest cell, at chemical potentials midway between those of the film's equilibria with its two neighbouring solids. In rev-vdW-DF2's tests of this slab with Cl, CO and an adatom, a finer k-mesh than the energies' moved an energy of adsorption by up to 0.03 eV (1.5%), a wider cell (where the site was the same) by 0.02 eV (1.1%), and more held layers by 0.04 eV (2.2%), where the percentages are of those energies' mean size. The film is taken to be this form of the crystal, though it may grow in another, or be amorphous.", "method": "Plane-wave PAW DFT in our DFT code. rev-vdW-DF2 made the structures and vibrations, from starts that learned potentials proposed, and r²SCAN+rVV10, optB88-vdW and RPBE are single points on those structures. optB88-vdW is close kin to rev-vdW-DF2, so their agreement shows little. RPBE has no dispersion, so it binds large fragments too weakly, to the slab and to each other. A star marks what is adsorbed. Energies are electronic, with no zero-point energy unless they say so. PET-MAD ran with D3 dispersion. The slab is Ru32Si32, with its lowest 32 atoms held, in a cell of 0.97 nm² by 25 Å, with a dipole correction. Its k-mesh is 2×2 shifted for structures and 3×3 for energies, which are extrapolated from a Gaussian smearing of 0.2 eV. Each energy had a search for lower electronic states. rev-vdW-DF2's also tested for a magnet, and the other methods have spin only where it found one. In a bond or a structure the slab's atoms are marked (s) and the layer's (l), and z is from the slab's highest atom under the layer alone. Atoms count as bonded within 1.22 times the sum of their covalent radii plus 0.1 Å, and hollows of different stacking aren't told apart. Wavenumbers are with the slab held still, so by the reduced mass the stretch of a bond to one of its atoms is too low, by up to about half where that atom is much the lighter. The layer is held still too, so the stretch of a heavy atom's bond to one of its light atoms can be several times too low. The layer's copies are spectators, and whatever the equation names is added to them. Every structure has that same count, which stay whole on the slab but are arranged anew, and its energy is taken against the layer alone, as its own search arranged it, which needn't be the lowest way. What is added can squeeze the spectators into the rest of a small cell, which can cost more than on a wide face at this coverage. Only a metal atom that is added, bare or in a complex, may bond to spectators, and not if one of its ligands is their like. Any other bond to one counts as another species, and so as another step. Whether such a layer would form, or last at a process's temperature, isn't tested here. Each reactant and product is at its lowest found, in a cell of its own with the whole layer. But Si3H8* was sought by landing the free molecule, so a lower form may lie behind a barrier. A path may pass through such a form, and the values still count from the given one.", "the_layer_alone_in_rev-vdW-DF2": {"copies_by_their_bonds": {"O to 2 Si": 6, "O to 2 Ru and 1 Si": 4, "O to 1 Ru and 2 Si": 2}, "it_rebuilds_the_face": "It moves atoms of the slab by up to about 1.5 Å."}, "search": "The learned potential PET-MAD began 36 scans and 80 guesses with the bonds half made, tried tops in 64 further arrangements of the spectators, and refined the lowest. A further search put DFT's top on the clean face among the spectators.", "known_errors": ["Against 15 barriers of small molecules on Ru, Rh, Ir and NiAl, derived from measurements (three are those of functionals that match molecular beams, one of them RPBE), the mean absolute error was 0.41 eV (46% of the mean size) in rev-vdW-DF2, 0.50 (55%) in r²SCAN+rVV10, 0.35 (39%) in optB88-vdW and 0.16 (18%) in RPBE. On average rev-vdW-DF2 put the 7 from the gas 0.56 eV (77%) too low, the 5 splittings on the surface 0.29 eV (31%) too low and the 3 recombinations 0.28 eV (22%) too high. In rev-vdW-DF2, 29 differences between them of over 0.2 eV (0.87 on average) were 58% off, and 86% had the right sign. So rev-vdW-DF2 missed our pass mark (0.2 eV and 25%, with differences under 50% off and 85% right in sign). RPBE met it. Trends between faces are barely tested. No measured case had a halogen, a precursor or a large ligand, or was on Mo or a silicide.", "That check is of clean faces. Among spectators only two values were checked, water's binding among O on Ru and CO's barrier to burning among O on Rh (with 0.44 of a layer, against the measured 0.5), and the mean absolute error was 0.18 eV (20% of the mean size) in rev-vdW-DF2, 0.33 (37%) in r²SCAN+rVV10, 0.18 (21%) in optB88-vdW and 0.27 (30%) in RPBE. These are too few for a pass.", "A lower arrangement may exist. A fragment that is no step's reactant has seldom had such a start.", "Of 161 random states and tops on covered faces, a search twice as long from another seed found one lower by over 0.1 eV for 29 (18%), by 1.12 eV at most, and only a higher one for 25. It found one for 1 of the 2 that had none.", "In 14 random cases with no spin in the narrower cells, VASP's r²SCAN+rVV10 gave the saddles' heights over their two ends within 0.008 eV of this program's on average (1.0% of their mean size), and 0.04 eV at worst."], "outcome": "Its barrier is unknown, which doesn't show that the step is slow. DFT converged no saddle on the lowest proposed path, and gave no sound estimate of its top.", "reaction_energy_eV": {"covered": {"rev-vdW-DF2": 0.03, "r²SCAN+rVV10": -0.2, "optB88-vdW": 0.27, "RPBE": 0.65, "range": "0.85 eV, 296% of their mean size (0.47 eV without RPBE)", "signs": "differ"}}, "notes": ["Si3H8* is bound differently on the clean face (Si to 2 Ru (×3); H to 1 Ru (×2)), so the two faces' values are of unlike states."], "doubts": ["Some of these results are doubtful; see the notes after them."], "notes_on_the_results": {"doubts": ["Si3H8*, with the layer, moves an atom of the slab by about 1.97 Å, so it doesn't simply lie on the face as that was cut.", "In rev-vdW-DF2 1 of 7 starts of Si3H8* didn't stay as they were. The lowest of those moved an atom of the surface by 2.2 Å, 3.18 eV above the given state.", "On PET-MAD 37 of 112 starts of Si3H8* broke up, so it may split where it reaches the slab, as most of those starts put it in a ready hole in the layer. Its state is only the lowest that stayed whole.", "On PET-MAD 82 of 112 starts of Si3H8* on the clean face broke up, so it may split as it lands. Its state is only the lowest that stayed whole.", "SiH3SiH2*, with the layer, moves an atom of the slab by about 2.09 Å, so it doesn't simply lie on the face as that was cut.", "SiH3SiH2* on the clean face is 0.63 eV higher in rev-vdW-DF2 in the lowest pose found with no bond past the usual limit.", "In rev-vdW-DF2 1 of 6 starts of SiH3SiH2* on the clean face didn't stay as they were. The lowest of those became SiH2SiH2* + H*, 0.37 eV above the given state, which may be short-lived.", "SiH3*, with the layer, moves an atom of the slab by about 2.07 Å, so it doesn't simply lie on the face as that was cut."]}, "run_times": ["a search for a fragment's layers with the learned potential PET-MAD (84 atoms): 2,364 s on 16 vCPUs (AMD EPYC).", "anneals by molecular dynamics, and relaxations with a learned potential, and not DFT (76 atoms): 105 s on one shared H100.", "relaxations with a learned potential, and not DFT (76 atoms): 3 s on one shared H100.", "rev-vdW-DF2 relaxation of a slab in our DFT code, 3 runs (76 atoms): 90 to 119 s each on 16 vCPUs (AMD EPYC).", "rev-vdW-DF2 single point on a slab in our DFT code, with a search for lower electronic states, 3 runs (76 atoms): 23 to 358 s each on 16 vCPUs (AMD EPYC, Intel Xeon).", "a search for a fragment's poses with the learned potential PET-MAD (75 atoms): 944 s on 16 vCPUs (AMD EPYC).", "a search for a step's saddles with the learned potential PET-MAD, 3 runs (75 to 87 atoms): 905 to 2,217 s each on 16 vCPUs (AMD EPYC).", "a search for a fragment's poses among spectators with the learned potential PET-MAD (87 atoms): 795 s on 16 vCPUs (Intel Xeon).", "rev-vdW-DF2 search for a saddle and its ends in our DFT code, with the learned potential PET-MAD choosing the steps (87 atoms): 1,900 s on 16 vCPUs (Intel Xeon).", "r²SCAN+rVV10 single point on a slab in our DFT code, with a search for lower electronic states (76 atoms): 94 s on 16 vCPUs (AMD EPYC).", "optB88-vdW single point on a slab in our DFT code, with a search for lower electronic states (76 atoms): 49 s on 16 vCPUs (Intel Xeon).", "RPBE single point on a slab in our DFT code, with a search for lower electronic states (76 atoms): 26 s on 16 vCPUs (AMD EPYC).", "rev-vdW-DF2 relaxation of a held top in our DFT code, with the learned potential PET-MAD choosing the steps (87 atoms): 296 s on 16 vCPUs (AMD EPYC)."]}